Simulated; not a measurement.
{"formula": "BeTe", "space_group": "F-43m", "property": "the elastic constants, and the bulk, shear and Young's moduli", "method": {"name": "small strains, starting from the crystal as relaxed in SCAN", "program": "VASP 6.6.1", "run_in": "SCAN", "as_run": ["VASP strained the relaxed crystal, in SCAN."], "in_general": "The cell is strained slightly along each independent direction, its atoms are relaxed, and the elastic constants are read from the stresses, in the ground state's own method and magnetic order. The moduli are Hill's means for a dense polycrystal at 0 K. They say how a perfect crystal gives at first, and nothing of when it yields or breaks. Our DFT code, VASP or ABINIT gives the forces and stresses, and our own scripts fit the constants to them. Outside our DFT code they also relax the atoms, and they correct VASP's stress for its cutoff."}, "notes": ["VASP strained the relaxed crystal, in SCAN."], "structure": {"cell": {"a": 5.646}, "sites": [["Be", "4a", 0, 0, 0], ["Te", "4c", 0.25, 0.25, 0.25]], "relaxed_in": "SCAN", "starting_structure": "a calculated one from the Materials Project"}, "values": {"bulk_modulus_in_GPa": 59, "shear_modulus_in_GPa": 43, "Young's_modulus_in_GPa": 104}, "notes_on_the_results": {"notes": ["Elastic constants in GPa (atoms relaxed under strains of about 1%): C₁₁ = 101, C₁₂ = 38.4, C₄₄ = 52.7.", "A polycrystal, by Hill's mean: bulk modulus 59.3 GPa, shear modulus 42.8 GPa, Young's modulus 104 GPa, Poisson's ratio 0.21."]}, "run_times": {"this_calculation": ["The learned potential PET-OMat, finite-difference Hessian to precondition DFT's relaxation, 2 runs (2 atoms): 12 to 13 s each on 4 vCPUs (AMD EPYC).", "VASP, SCAN relaxation in a fixed cell for the elastic constants, 2 runs (2 atoms, 432 k-points, 2 steps): 24 to 26 s each on 4 vCPUs (Intel Xeon).", "Together these used 5.0 vCPU-minutes."]}}